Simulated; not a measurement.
{"formula": "Ga2AlN3", "space_group": "Imm2", "property": "spin–orbit splittings at the band edges", "method": {"name": "r²SCAN with spin–orbit coupling", "program": "dft", "known_error": "In our tests on 11 semiconductors with no atom heavier than tellurium, r²SCAN's split-off energies were typically 5% under the measured ones (in Carrier and Wei, arXiv:cond-mat/0403409), while its gaps are usually too narrow, and its spin splittings have had only one test against measurement (Sakano et al., arXiv:1205.3005)."}, "notes": ["The bands, and so the gap, were made self-consistent with spin–orbit coupling, with no atom moved.", "The remaining notes are on the crystal's structure and ground state.", "The gap in r²SCAN is typically 20 to 30% too narrow, by our tests."], "structure": {"cell": {"a": 3.151, "b": 9.452, "c": 4.451}, "sites": [["Ga", "4d", 0, 0.3341, 0], ["Al", "2a", 0, 0, 0.0011], ["N", "2b", 0, 0.5, 0.7377], ["N", "4d", 0, 0.1627, 0.7565]], "relaxed_in": "r²SCAN", "starting_structure": "a calculated one from the Alexandria database"}, "values": {"r²SCAN_gap_without_the_coupling_eV": 2.96, "r²SCAN_gap_with_the_coupling_eV": 2.96, "valence_top_at": "Γ", "conduction_bottom_at": "Γ", "valence_spin_splitting_meV": 0, "valence_spin_splitting_coefficient_α_eV_Å": "under 0.05", "conduction_spin_splitting_meV": 0, "conduction_spin_splitting_coefficient_α_eV_Å": "under 0.05"}, "measured": ["Measured on AlGa2N3 (alloy, P63mc): band gap 4.09 eV (film, photoluminescence peak)."], "ground_state": {"method": "r²SCAN", "program": "dft", "energy_above_hull_meV_per_atom": 13, "magnetic_order": "none"}, "notes_on_the_results": {"notes": ["Without the coupling, the valence edge at Γ has three levels within 85 meV. With it, the second pair of levels there lies 38 meV lower than the first, and the third 87 meV lower. The closest fit to one threefold level has a split-off energy of 15 meV. That doesn't count as a value, since unrelated levels can fit so small an energy by chance.", "Without the coupling, the conduction edge isn't a threefold level that lies clear of the other bands, so it gets no split-off energy.", "Spins at the valence edge: the band's two branches lie within 1 meV of each other. Near Γ they have no splitting that is linear in k, or one with a coefficient under 0.05 eV Å.", "Spins at the conduction edge: the band's two branches lie within 1 meV of each other. Near Γ they have no splitting that is linear in k, or one with a coefficient under 0.05 eV Å."]}, "run_times": {"this_property": ["r²SCAN+SOC single point with band energies (6 atoms, 135 k-points, with a search for the band edges): 13 s on 16 vCPUs (AMD EPYC)."]}}